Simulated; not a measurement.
{"formula": "Rb3CrF6", "space_group": "Fm-3m", "property": "magnetocrystalline anisotropy and orbital moments", "method": {"name": "r²SCAN with spin–orbit coupling, by second variation with a local stand-in for r²SCAN's exchange–correlation kernel in the spins' response", "program": "dft", "known_error": "We haven't tested its orbital moments against measurements."}, "notes": ["These values belong to the calculated collinear order, which may well not be the real one, and another order would have others.", "The crystal and its order are cubic, so to second order in the coupling no direction is favoured. The fourth-order constant that is left isn't calculated.", "Orbital moments are means over a site's atoms, within atomic spheres, in second variation, and positive where parallel to the atom's spin.", "The finest k-mesh has 64 points, with 108 empty bands and a smearing of 0.05 eV.", "The remaining notes are on the crystal's structure and ground state.", "In our tests on five chlorides and bromides, the gap in r²SCAN with a U was up to 1.5 eV too narrow. We have tested no fluoride, whose gap may be several eV too narrow.", "r²SCAN+U can choose the wrong magnetic order, or give one to a crystal that really has none."], "caution": "The crystal's structure or ground state is in some doubt; see the notes after the results.", "structure": {"cell": {"a": 9.035}, "sites": [["Rb", "4a", 0, 0, 0], ["Rb", "8c", 0.25, 0.25, 0.25], ["Cr", "4b", 0.5, 0.5, 0.5], ["F", "24e", 0.2884, 0, 0]], "relaxed_in": "r²SCAN+U (U = 1 eV on Cr)", "starting_structure": "a calculated one from the Materials Cloud three-dimensional crystals database, as copied in the data set Massive Atomic Diversity"}, "values": {"anisotropy_constant_MJ_per_m3": null, "spin_magnetisation_T": 0.19, "orbital_moments_μB": {"spins along a": {"Cr": -0.026}}}, "ground_state": {"method": "r²SCAN+U", "program": "dft", "energy_above_hull_meV_per_atom": 13, "magnetic_order": "ferromagnetic", "kind_of_order_is_decided_in_this_method": false}, "notes_on_the_results": {"notes": ["Spin–orbit coupling is added to the collinear state by second variation. In r²SCAN the spin moments within atomic spheres are Cr 2.40 μB. This calculation leaves out the U, so its moments and gap differ from the ground state's. Without spin–orbit coupling, and on a rough k-mesh, the gap is about 3.8 eV.", "The remaining notes are on the crystal's structure and ground state.", "The crystal lies 13 meV per atom above another structure of this formula, one built by analogy with a form of Na₃CrF₆, in space group P2_1/c.", "The magnetic order is undecided, since the lowest states are too close to rank with confidence."]}, "run_times": {"this_property": ["r²SCAN single point with force-theorem magnetic anisotropy (10 atoms, 4×4×4 k-mesh, spin-polarised): 15 s on 4 vCPUs (AMD EPYC)."]}}